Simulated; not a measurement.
{"formula": "Y6Pt2Zn", "space_group": "Immm", "property": "relaxed structure and formation energy", "method": {"name": "r²SCAN", "program": "dft", "known_error": "On alloys and other crystals with few anions or none in our tests, it missed measured formation enthalpies by 0.05 eV per atom and volumes by 1.5% on average. Its competing phases and elements may have used any of our builds. Put on one zero, their energies agreed within 0.13 meV per atom in nine of ten, but about one magnetic run in fifty ended in another state."}, "notes": ["A learned potential took the relaxation's first steps, and DFT finished it. No distortion of lower symmetry was looked for, except any that an order of spins or orbitals brings, so the crystal may be unstable against one.", "The values with spin–orbit coupling rest on a further run, with no atom moved. All the others leave it out.", "The hull is built from a list of measured and predicted phases of these elements, in the same method. Most of those were relaxed by a learned potential and then loosely by DFT, which in a few left the potential's cell as it was.", "In our tests the cohesive energies of 22 transition metals missed by 0.4 eV per atom on average, and a compound carries its elements' errors in proportion.", "The states at the Fermi level are averaged over about 0.1 eV.", "A label such as Y1 counts that element's sites, in the structure's order.", "The formation energy is relative to hcp Y (ferromagnetic in r²SCAN, unlike the real metal; the moments lower that metal by about 40 meV per Y atom), fcc Pt and hcp Zn.", "Our list of phases has no other structure of this formula, so none was compared."], "values": {"formation_energy_eV_per_atom": -0.716, "energy_above_hull_meV_per_atom": 40, "cohesive_energy_eV_per_atom": 4.89, "band_gap_eV": 0.0, "states_at_fermi_level_per_eV_per_atom": 0.94, "unenhanced_sommerfeld_coefficient_mJ_per_K2_per_mol_of_atoms": 2.22, "density_g_per_cm3": 7.01, "volume_Å3_per_atom": 26.03, "magnetic_order": "none", "formation_energy_with_spin_orbit_eV_per_atom": -0.712, "band_gap_with_spin_orbit_eV": 0.0, "states_at_fermi_level_with_spin_orbit_per_eV_per_atom": 0.84, "dimensions_of_bonding": 3, "is_polar": false, "nearest_neighbours_Å": {"Y–Pt": 2.76, "Y–Zn": 3.08}, "neighbours": {"Y1": "2 Pt at 2.82 and 3.25 Å, 2 Zn at 3.08 and 3.28 Å and 9 Y at 3.53 to 3.73 Å", "Y2": "3 Pt (1 at 2.76 and 2 at 3.00 Å), 1 Zn at 3.32 Å and 10 Y at 3.45 to 3.83 Å", "Y3": "3 Pt (2 at 3.00 and 1 at 3.08 Å), 2 Zn at 3.18 and 3.73 Å and 9 Y at 3.44 to 3.83 Å", "Pt1": "8 Y (2 at 2.82, 4 at 3.00 and 2 at 3.08 Å), 1 Pt at 3.18 Å and 1 Zn at 3.25 Å", "Pt2": "8 Y (2 at 2.76, 4 at 3.00 and 2 at 3.25 Å) and 1 Pt at 2.77 Å", "Zn1": "12 Y (4 at 3.28, 4 at 3.32 and 4 at 3.73 Å) [icosahedron]", "Zn2": "8 Y (4 at 3.08 and 4 at 3.18 Å) and 2 Pt at 3.25 Å"}, "lowest_mixture_of_other_formulas": [{"formula": "Y2Pt", "space_group": "Pnma", "share_of_atoms": 0.667, "formation_energy_eV_per_atom": -0.998, "structure_is_from": "the Materials Project"}, {"formula": "Y2Zn", "space_group": "Pnma", "share_of_atoms": 0.333, "formation_energy_eV_per_atom": -0.273, "structure_is_from": "OQMD"}], "energy_above_that_mixture_meV_per_atom": 40}, "structure": {"cell": {"a": 9.407, "b": 9.686, "c": 10.284}, "sites": [["Y", "8l", 0, 0.3073, 0.2382], ["Y", "8m", 0.1986, 0, 0.1678], ["Y", "8n", 0.2837, 0.3222, 0], ["Pt", "4g", 0, 0.1641, 0], ["Pt", "4i", 0, 0, 0.3654], ["Zn", "2b", 0, 0.5, 0.5], ["Zn", "2d", 0.5, 0, 0.5]], "relaxed_in": "r²SCAN", "before_relaxation": {"source": "a guess, made by putting other elements into a known structure and scaling its cell", "space_group": "Immm", "cell": {"a": 9.464, "b": 9.659, "c": 10.232}, "sites": [["Y", "8l", 0, 0.3095, 0.2408], ["Y", "8m", 0.2024, 0, 0.1707], ["Y", "8n", 0.2806, 0.3217, 0], ["Pt", "4g", 0, 0.1583, 0], ["Pt", "4i", 0, 0, 0.3672], ["Zn", "2b", 0, 0.5, 0.5], ["Zn", "2d", 0.5, 0, 0.5]]}}, "notes_on_the_results": {"notes": ["No lower state came from starting with parallel or opposed spins."]}, "run_times": {"relaxation_and_ground_state": ["The learned potential PET-MAD, first guess at the structure, which DFT may not use (18 atoms): 12 s on 4 vCPUs (AMD EPYC).", "r²SCAN single point, 2 runs (18 atoms): 32 s (72 k-points, light settings) and 1.7 min (3×3×3 k-mesh, spin-polarised) on 4 vCPUs (Intel Xeon).", "r²SCAN single point, 19 runs: from 9 s (18 atoms, 192 k-points) to 76 s (18 atoms, 72 k-points, spin-polarised, light settings) on 16 vCPUs, summing to 7.7 min.", "r²SCAN relaxation (18 atoms, 96 k-points, 6 steps): 21 s on 16 vCPUs (Intel Xeon).", "r²SCAN single point with band energies (18 atoms, 96 k-points, bands at 107 k-points): 41 s on 16 vCPUs (Intel Xeon).", "r²SCAN single point with density of states (18 atoms, 45 k-points, 360-point k-mesh for the density of states): 12 s on 16 vCPUs (AMD EPYC).", "r²SCAN+SOC single point with density of states (18 atoms, 45 k-points, 360-point k-mesh for the density of states): 1.8 min on 16 vCPUs (AMD EPYC).", "Together these used 3.0 vCPU-hours."]}}